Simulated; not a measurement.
{"formula": "ZrRuAs", "space_group": "Pnma", "property": "Mössbauer parameters", "of": {"nucleus": "99Ru"}, "method": {"name": "r²SCAN", "program": "dft", "known_error": "In our tests its isomer shifts missed 11 measured ones by 0.06 mm/s on average, of a range of 1.9."}, "notes": ["The parameters are for atoms at rest. Velocities are for the γ ray of 89.4 keV. The coupling is eQVzz, for the excited level's tabulated quadrupole moment Q of +231 mb (Stone, IAEA, INDC(NDS)-0833, 2021).", "The isomer shift is against Ru metal, from the density at the nucleus by a straight line that is fitted to the measured shifts of 11 sites. Four of those are complex ions, which we calculated in salts of our own choice. We haven't compared this nucleus's calculated couplings with measured ones."], "structure": {"cell": {"a": 6.567, "b": 4.023, "c": 7.484}, "sites": [["Zr", "4c", 0.0217, 0.25, 0.1862], ["Ru", "4c", 0.1501, 0.25, 0.5602], ["As", "4c", 0.2706, 0.25, 0.8797]], "relaxed_in": "r²SCAN", "starting_structure": "a calculated one from the Open Quantum Materials Database"}, "values": {"sites": {"Ru": {"isomer_shift_mm_per_s": -0.51, "quadrupole_coupling_mm_per_s": 0.3, "Vzz_1e21_V_per_m2": 3.91, "asymmetry": 0.19, "Vzz_axis": "towards a neighbouring As"}}}, "ground_state": {"method": "r²SCAN", "program": "dft", "energy_above_hull_meV_per_atom": 0, "magnetic_order": "none"}, "notes_on_the_results": {"notes": ["By Löwdin's projections, Ru's d orbitals hold 7.51 electrons, and dxy + dx²−y² − (dxz + dyz)/2 − dz² is +0.09, with z along the axis of Vzz. These counts move charge from anions to cations, so they compare only between sites with like neighbours, and to about 0.03 electron. A positive imbalance makes Vzz more positive, but uneven p orbitals, which aren't counted, often outweigh it."]}, "run_times": {"this_property": ["r²SCAN single point with electric field gradients (12 atoms, 924 k-points): 11 s on 16 vCPUs (AMD EPYC).", "r²SCAN single point with electric field gradients (12 atoms, 450 k-points): 70 s on 4 vCPUs (Intel Xeon).", "r²SCAN single point (12 atoms, 450 k-points): 53 s on 4 vCPUs (Intel Xeon).", "Together these used 11 vCPU-minutes."]}}